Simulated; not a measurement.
{"formula": "YV6Sn4Ge2", "space_group": "P6/mmm", "property": "plasma frequency and Fermi velocity", "method": {"name": "r²SCAN", "program": "The DFT code and BoltzTraP2 26.3.1", "known_error": "In our tests on 28 metals, its plasma frequencies missed the measured ones by 13% in the median and were mostly too high, most of all in the magnets Fe and FeSn, at 1.7 and 2.6 times the measured."}, "notes": ["BoltzTraP2 interpolated the bands from 172 irreducible k-points. The sums over the Fermi surface are at 300 K, without spin–orbit coupling, averaged over magnetic domains. The plasma frequency is Drude's, unscreened. All electrons are taken to have one mean free path λ, which isn't calculated. Correlations that make electrons heavier are left out.", "These are the figures of the magnetic order that is given, and can change much with that order.", "The remaining notes are on the crystal's structure and ground state.", "r²SCAN puts grey tin, the reference for Sn, about 0.1 eV per atom too far below white tin, the metal (against the real difference in Mehl et al., arXiv:2010.07168). So a metal's formation energy can be about 0.1 eV too high for each Sn atom, as our fit to measured intermetallics also finds, with a wide scatter. That changes its energy above the hull only where elemental Sn is a competing phase."], "caution": "The crystal's structure or ground state is in some doubt; see the notes after the results.", "structure": {"cell": {"a": 5.442, "c": 8.932}, "sites": [["Y", "1a", 0, 0, 0], ["V", "6i", 0.5, 0, 0.2346], ["Sn", "2d", "1/3", "2/3", 0.5], ["Sn", "2e", 0, 0, 0.3359], ["Ge", "2c", "1/3", "2/3", 0]], "relaxed_in": "r²SCAN", "starting_structure": "a calculated one from the Open Quantum Materials Database"}, "values": {"plasma_frequency_eV": 2.33, "rms_fermi_velocity_1e5_m_per_s": 2.81, "resistivity_times_mean_free_path_1e-16_ohm_m2": 27.2, "lowest_plasma_frequency_eV": 1.87, "highest_plasma_frequency_eV": 2.53, "resistivity_times_mean_free_path_along_best_axis_1e-16_ohm_m2": 23.2, "resistivity_times_mean_free_path_along_worst_axis_1e-16_ohm_m2": 41.8, "spin_polarisation_of_current_percent": -20}, "ground_state": {"method": "r²SCAN", "program": "dft", "energy_above_hull_meV_per_atom": 14, "magnetic_order": "ferrimagnetic", "kind_of_order_is_decided_in_this_method": false}, "notes_on_the_results": {"notes": ["The plasma frequency is 2.53 eV in the ab plane and 1.87 along c, with a root mean square of 2.33.", "The resistivity times λ is 23.2 × 10⁻¹⁶ Ω m² in the ab plane and 41.8 along c, with a harmonic mean of 27.2.", "The mean plasma frequency is 1.48 eV for the majority spin and 1.81 eV for the minority spin, which add in squares. In these sums the two spins have 0.19 and 0.28 states per eV and atom, with root-mean-square velocities of 2.82 and 2.81 × 10⁵ m/s. With one relaxation time, the current's spin polarisation is 20%, in favour of the minority spin.", "The remaining notes are on the crystal's structure and ground state.", "The magnetic order is undecided, since the lowest states are too close to rank with confidence. Only some starts reach its moments, and DFT often gives such a metal moments that the real one lacks, so this one's may not be real."]}, "run_times": {"this_property": ["r²SCAN single point with band energies, 3 runs (13 atoms, 600 k-points, spin-polarised): from 32 s (bands at 70 k-points) to 65 s (bands at 320 k-points) on 16 vCPUs, summing to 2.4 min.", "BoltzTraP2, band interpolation and Boltzmann transport, 2 runs (13 atoms): 4 s (15 bands, 70 irreducible k-points) and 5 s (16 bands, 172 irreducible k-points) on 4 vCPUs (AMD EPYC).", "Together these used 39 vCPU-minutes."]}}